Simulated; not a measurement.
{"formula": "CdGe2O5", "space_group": "P-1", "property": "electric field gradients and quadrupole couplings", "method": {"name": "r²SCAN", "program": "dft", "known_error": "In our tests on 74 crystals, 83 quadrupole couplings of various elements lay typically 10% from the measured ones, and within 25% four times in five, though small ones can be far off."}, "notes": ["The gradients are for atoms at rest. Vzz is the tensor's principal value of largest size. A coupling is the size of eQVzz/h, for the isotope's tabulated quadrupole moment Q (Stone, IAEA, INDC(NDS)-0833, 2021). A site's number counts its element's sites in the structure's order.", "The remaining notes are on the crystal's structure and ground state.", "The gap of an oxide of Zn, Cd, In or tetravalent Sn in r²SCAN is often half the real one."], "caution": "Some of these results are doubtful; see the notes after them.", "structure": {"cell": {"a": 5.347, "b": 5.537, "c": 6.925, "alpha": 105.39, "beta": 102.05, "gamma": 106.88}, "sites": [["Cd", "2i", 0.3384, 0.6894, 0.2326], ["Ge", "1a", 0, 0, 0], ["Ge", "1b", 0, 0, 0.5], ["Ge", "2i", 0.3136, 0.6802, 0.749], ["O", "2i", 0.0645, 0.6765, 0.8799], ["O", "2i", 0.0848, 0.9441, 0.2513], ["O", "2i", 0.2767, 0.3546, 0.6006], ["O", "2i", 0.2907, 0.8734, 0.5878], ["O", "2i", 0.3767, 0.2199, 0.0503]], "relaxed_in": "r²SCAN", "starting_structure": "a calculated one from the Materials Project"}, "values": {"sites": {"Cd": {"Vzz_1e21_V_per_m2": 12.5, "asymmetry": 0.84}, "Ge1": {"Vzz_1e21_V_per_m2": -8.1, "asymmetry": 0.07, "isotope": "73Ge", "quadrupole_coupling_size_MHz": 38.4, "highest_NQR_line_MHz": 6.4}, "Ge2": {"Vzz_1e21_V_per_m2": -8.21, "asymmetry": 0.27, "isotope": "73Ge", "quadrupole_coupling_size_MHz": 38.9, "highest_NQR_line_MHz": 6.45}, "Ge3": {"Vzz_1e21_V_per_m2": -3.53, "asymmetry": 0.57, "isotope": "73Ge", "quadrupole_coupling_size_MHz": 16.7, "highest_NQR_line_MHz": 2.72}, "O1": {"Vzz_1e21_V_per_m2": 8.21, "asymmetry": 0.73, "Vzz_axis": "at 20° to its shortest bond (to Ge)", "isotope": "17O", "quadrupole_coupling_size_MHz": 5.08, "highest_NQR_line_MHz": 1.4}, "O2": {"Vzz_1e21_V_per_m2": 11.5, "asymmetry": 0.95, "Vzz_axis": "along c", "isotope": "17O", "quadrupole_coupling_size_MHz": 7.12, "highest_NQR_line_MHz": 1.9}, "O3": {"Vzz_1e21_V_per_m2": 10.1, "asymmetry": 0.77, "Vzz_axis": "at 15° to its shortest bond (to Ge)", "isotope": "17O", "quadrupole_coupling_size_MHz": 6.28, "highest_NQR_line_MHz": 1.73}, "O4": {"Vzz_1e21_V_per_m2": 10.0, "asymmetry": 0.23, "Vzz_axis": "at 19° to its shortest bond (to Ge)", "isotope": "17O", "quadrupole_coupling_size_MHz": 6.21, "highest_NQR_line_MHz": 1.84}, "O5": {"Vzz_1e21_V_per_m2": 9.98, "asymmetry": 0.43, "Vzz_axis": "at 14° to its shortest bond (to Ge)", "isotope": "17O", "quadrupole_coupling_size_MHz": 6.18, "highest_NQR_line_MHz": 1.79}}}, "ground_state": {"method": "r²SCAN", "program": "dft", "energy_above_hull_meV_per_atom": 7, "magnetic_order": "none"}, "notes_on_the_results": {"notes": ["By Löwdin's projections, O2's p orbital along the axis of Vzz holds 1.51 electrons, and the two across it 1.81 each on average; O3's p orbital along the axis of Vzz holds 1.52 electrons, and the two across it 1.80 each on average; O4's p orbital along the axis of Vzz holds 1.52 electrons, and the two across it 1.80 each on average. These counts move charge from anions to cations, so they compare only between sites with like neighbours, and to about 0.03 electron. In our tests such counts followed large changes of a gradient, but not always those of about 10%.", "Where the asymmetry is near 1, Vzz's sign and axis say little."]}, "run_times": {"this_property": ["r²SCAN single point with electric field gradients (16 atoms, 245 k-points): 10 s on 16 vCPUs (AMD EPYC).", "r²SCAN single point (16 atoms, 245 k-points): 14 s on 16 vCPUs (AMD EPYC).", "Together these used 6.4 vCPU-minutes."]}}